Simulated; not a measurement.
{"formula": "Cd2ZnS3", "space_group": "Imm2", "property": "point defect", "of": {"defect": "S vacancy", "site": ["S", "2b", 0, 0.5, 0.7219]}, "method": {"name": "DD-RSH-CAM supercell at one k-point, with the atoms held where r²SCAN left them after a search in PBEsol, and corrected for its size", "program": "VASP 6.6.1, with our DFT code for the band gap and the permittivities, and pydefect 0.10.1 for the correction", "known_error": "Seven anion vacancies' levels were 0.2 eV from measured ones on average."}, "notes": ["The remaining notes are on the crystal's structure and ground state.", "The gap in r²SCAN is typically 20 to 30% too narrow, by our tests."], "caution": "Some of these results are doubtful; see the notes after them.", "structure": {"cell": {"a": 4.013, "b": 12.119, "c": 5.743}, "sites": [["Cd", "4d", 0, 0.3368, 0], ["Zn", "2a", 0, 0, 0.0013], ["S", "2b", 0, 0.5, 0.7219], ["S", "4d", 0, 0.1578, 0.7689]], "relaxed_in": "r²SCAN", "starting_structure": "a calculated one from the Alexandria database"}, "values": {"host_band_gap_eV": 2.96, "stable_charges": [2, 0], "further_charges_may_be_stable": true, "transition_levels": [{"charges": "+2/0", "above_valence_band_eV": 1.92, "below_conduction_band_eV": 1.04}]}, "ground_state": {"method": "r²SCAN", "program": "our DFT code", "energy_above_hull_meV_per_atom": 12, "magnetic_order": "none"}, "notes_on_the_results": {"notes": ["Charges from +2 to 0 were calculated, in a supercell of 48 atoms whose images lie 9.9 Å apart. There, at one mean-value k-point, away from Γ, VASP relaxed eight defect structures with PBEsol, and then, with r²SCAN, the best at each charge that the defect held. A relaxation stops, often at its first step in the second functional, once it is predicted to gain under 4 meV more in the first or 8 meV in the second, and that gain is counted. One that runs out of steps may have up to 50 meV left. The size correction (after Kumagai and Oba) uses a static permittivity of 8.9 to 9.2 by axis. Of two sites it is on the one that is lowest at a charge of +2, by 0.15 eV in PBEsol. Its other charges were started only there, and on another site its levels may differ.", "VASP then ran DD-RSH-CAM on three of the defect's structures and on the perfect cell, with the atoms held. Those are the states that were stable in r²SCAN or might become so, and the hybrid hasn't tested any other charge. The valence-band top is the perfect cell's highest level, moved by r²SCAN's step from its k-point to the true top, and the gap of 3.0 eV is DD-RSH-CAM's by our DFT code. DD-RSH-CAM's share of exact exchange falls from 100% at short range to 18% at long range, which is the inverse of the crystal's electronic permittivity, and is half way between at 0.4 Å.", "As the Fermi level rises through the gap, the defect's charge goes from +2 to 0. (+2/0) lies 1.92 eV above the valence-band top and 1.04 eV below the conduction-band bottom. It takes more than one electron at once (negative U), and there the charge +1 lies 0.33 eV higher. No negative state was found to be stable in the gap.", "Counting from the valence-band top, the study from r²SCAN's energies, in HSE06's gap of 2.4 eV, has (+2/0) at 1.43 eV. That puts (+2/0) 0.93 eV below HSE06's conduction-band bottom.", "At a charge of +2, its 2 nearest Zn (at first 2.37 Å away) move about 0.7 Å outwards, and its 2 nearest Cd (at first 2.54 Å away) move about 0.6 Å outwards. At a charge of 0, its 2 nearest Zn (at first 2.37 Å away) move about 0.45 Å outwards, and its 2 nearest Cd (at first 2.54 Å away) move about 0.65 Å inwards.", "No run was made at a negative charge, since the search stops where PBEsol shows no level of the defect's own for more electrons, so such a state isn't ruled out."]}, "run_times": {"this_property": ["Our DFT code, r²SCAN DFPT permittivity and Born charges with their ground state (6 atoms, 120 k-points, 540-point k-mesh for the density and further k-points of its own for the field's response): 31 s on 16 vCPUs (AMD EPYC).", "Our DFT code, RPA@r²SCAN dielectric matrix at one q-point with its ground state (6 atoms, 9 k-points, 1,254 empty bands, 150 eV screening cutoff): 55 s on 16 vCPUs (Intel Xeon).", "Our DFT code, DD-RSH-CAM single point (6 atoms, 72 k-points): 26 s on 16 vCPUs (Intel Xeon).", "Our DFT code, r²SCAN single point (6 atoms, 64 k-points): 4 s on 4 vCPUs (Intel Xeon 6975P-C).", "Our DFT code, HSE06 single point (6 atoms, 72 k-points): 13 s on 16 vCPUs (AMD EPYC).", "Our DFT code, r²SCAN single point with band energies (6 atoms, 135 k-points, bands at 4 k-points): 7 s on 4 vCPUs (Intel Xeon 6975P-C).", "Our DFT code, r²SCAN DFPT Γ-point phonons, permittivity and Born charges with their ground state (6 atoms, 120 k-points, 540-point k-mesh for the density and further k-points of its own for the field's response): 2.2 min on 4 vCPUs (Intel Xeon 6975P-C).", "pydefect, finite-size charge corrections, 9 runs: 2 s each on 4 vCPUs, summing to 18 s.", "Its runs, timed or not, include those on the perfect crystal, and the semilocal search for the defect's structures."]}}